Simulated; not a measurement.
{"formula": "CoCrO3", "space_group": "R-3", "property": "altermagnetism and spin splitting", "method": {"name": "r²SCAN+U (U = 2.3 eV on Co and 1 eV on Cr)", "program": "dft", "known_error": "Its classing of a given order agreed with a second analysis for all 137 antiferromagnets in our tests, so it is as sure as the calculated order and structure."}, "notes": ["The remaining notes are on the crystal's structure and ground state.", "In our tests on oxides, the gap in r²SCAN with a U missed measured ones by 0.5 eV on average, and was about as often too wide as too narrow.", "r²SCAN+U can choose the wrong magnetic order, or give one to a crystal that really has none."], "structure": {"cell": {"a": 4.857, "c": 13.378}, "sites": [["Co", "6c", 0, 0, 0.1559], ["Cr", "6c", 0, 0, 0.3501], ["O", "18f", 0.007, 0.3087, 0.7523]], "relaxed_in": "r²SCAN+U (U = 2.3 eV on Co and 1 eV on Cr)", "starting_structure": "a calculated one from the Open Quantum Materials Database"}, "values": {"is_altermagnet": false, "largest_spin_moment_within_a_sphere_μB": 2.36}, "ground_state": {"method": "r²SCAN+U", "program": "dft", "energy_above_hull_meV_per_atom": 61, "magnetic_order": "antiferromagnetic"}, "notes_on_the_results": {"notes": ["In the calculated order, spins are opposed in all of the Cr–Cr pairs at 2.84 Å and in all at 4.01 Å. The real crystal's pattern can be another.", "It isn't an altermagnet, since an inversion takes one spin's atoms to the other's, which makes the two spins' bands the same at every k-point. None of the orders that were searched is one."]}}